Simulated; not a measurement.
{"formula": "Rb4NpO5", "space_group": "I4", "property": "magnetic ground state among collinear orders", "method": {"name": "r²SCAN", "program": "dft", "known_error": "On compounds of Ce, Yb and the actinides in our tests, it told rightly whether a magnet has a net moment or is an antiferromagnet in 29 of 41, and gave moments to 30 of 43 that have no magnetic order."}, "notes": ["The moments are spins alone, and a site's is that within a sphere whose radius is about 0.4 of its atom's shortest bond.", "A label such as O2 counts that element's sites, in the structure's order.", "The values with spin–orbit coupling rest on a further run, with no atom moved and the spins started along c. All the others leave it out. A small change in an actinide's spin doesn't show that the coupling matters little.", "A partly filled 5f shell has several states in r²SCAN, and a calculation can end in one that is up to 0.1 eV per atom above the lowest, with another gap and another ranking of the magnetic orders.", "The moments on neptunium are the spins alone, without the orbital moment, which opposes the spin and is usually as large or larger. The real moments on neptunium, and their order, may be quite different, or they may vanish.", "r²SCAN puts the filled 5f levels of neptunium too high and the empty ones too low, so the real gap may be much wider than r²SCAN's, as it was by 1.5 to 2 eV in our tests of three dioxides.", "With spin–orbit coupling a gap in r²SCAN is usually too narrow, so it needn't be nearer the real one than the gap without."], "caution": "Some of these results are doubtful; see the notes after them.", "structure": {"cell": {"a": 8.691, "c": 5.479}, "sites": [["Rb", "8c", 0.0983, 0.3, 0], ["Np", "2a", 0, 0, 0.4817], ["O", "2a", 0, 0, 0.0972], ["O", "8c", 0.073, 0.218, 0.4989]], "relaxed_in": "r²SCAN", "starting_structure": "a calculated one from the Alexandria database"}, "values": {"magnetic_order": "antiferromagnetic", "kind_of_order_is_decided_in_this_method": true, "net_moment_μB_per_formula_unit": 0.0, "site_moments_μB": {"Np": [0.98, -0.98], "O2": [0.05, -0.05]}, "with_spin_orbit": {"sizes_of_spin_moments_μB": {"Np": 0.9}}, "without_it_on_the_same_k_points": {"sizes_of_spin_moments_μB": {"Np": 0.98}}, "list_of_orders": [{"order": "the ground state's order (spins opposed in all of the Np–Np pairs at 5.48 Å and half at 6.73 Å)", "energy_meV_per_magnetic_atom": -0.7}, {"order": "parallel spins", "energy_meV_per_magnetic_atom": 0}, {"order": "spins opposed in none of the Np–Np pairs at 5.48 Å and half at 6.73 Å", "energy_meV_per_magnetic_atom": 0.0}, {"order": "spins opposed in none of the Np–Np pairs at 5.48 Å and all at 6.73 Å", "energy_meV_per_magnetic_atom": 0.2}]}, "ground_state": {"method": "r²SCAN", "program": "dft", "energy_above_hull_meV_per_atom": 7}, "notes_on_the_results": {"notes": ["By their coarse meshes of k-points, the list's energies can be several meV off.", "The lowest orders that were compared lie within 1 meV per magnetic atom of each other, so in this method the crystal would order only below about 10 K, if at all, unless other pairs of spins couple more strongly.", "Spins are opposed in all of the Np–Np pairs at 5.48 Å and in half at 6.73 Å. The spins form alternating (101) layers, 4.6 Å apart.", "This is the lowest state found from five collinear starts. The list's distances and energies, per Np, are from rougher runs with fewer k-points, on the structure relaxed from parallel spins. With the full k-points, and relaxed only where that promised a gain, this state lies 0.7 meV per Np below parallel spins. Relaxing this order promised next to no gain, so its structure is the one to which the parallel start relaxed. The list leaves out the state without moments, which lies at +651."]}}